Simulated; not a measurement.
{"capacitor": "A film of polar (Pca2₁) HfO₂ (001), 8 cation planes thick, at the polar bulk's lattice, between Ni-ended NiSi₂(001) electrodes", "model": "It's a periodic stack at 0 K, which starts as one domain with abrupt, coherent interfaces, though the search may move their outermost anions. One slab of the electrode joins the film's top to the next image's bottom, which shorts the capacitor. The cell's area is 26.2 Å², each plane has 2 of the film's cations, and the electrodes are strained onto it. Unless a change is named, the film starts stoichiometric, with each face ending in half of a plane of O, one for each outermost cation. Polarisation is counted from the cubic fluorite's, with every O kept between its two planes of cations.", "method": "Plane-wave PAW DFT in VASP 6.6.1 at 520 eV, with 6 irreducible k-points, Gaussian smearing of 0.15 eV and no spin. For each face the learned potential PET-MAD proposed structures, from a basin-hopping search of the registry and the outermost atoms' places, at one orientation of the electrode. Where it found several low ones, they were ranked by three DFT steps each, in a film of 6 cation planes whose middle was held as in the bulk. The whole stack's atoms and its third cell vector were then relaxed in r²SCAN+rVV10, with PET-MAD proposing the steps. Every other method is a single point on that structure. A barrier is the distance from the Fermi level to the film's band edge, extrapolated to its outermost cations along the straight line of the electrostatic potential at its middle's atoms, whose slope is the field. In a polar (001) fluorite that line is fitted with a tail from each face, which falls to 31% a plane, so its field is the one that the middle would have without the faces' distortions. r²SCAN+rVV10's edges are those of a crystal that repeats the film's middle, on a Γ-centred mesh and without spin–orbit coupling. Each other method's edges are those, moved by its difference from r²SCAN+rVV10 in the bulk. r²SCAN+rVV10, PBEsol, LDA and RPBE, whose gaps are too small, are each self-consistent in the whole stack. The values with HSE06's edges keep r²SCAN+rVV10's potential and Fermi level in the stack. The polarisation is the Berry phase of the crystal that repeats the middle, and the displacement field adds the electrons' response to the film's field, by PBEsol's optical permittivity. A layer's offset is null where it lacks a fifth or more of the bulk's anions. A contact is a pair within 1.2 times the sum of its covalent radii, and isn't a bond where anions lie between two metals.", "known_errors": "These ideal interfaces miss our marks against measured ones, which are rough, oxidised and full of defects. Our 52 barriers with HSE06's edges are a mean of 0.6 eV (28%) off, counting three that we couldn't calculate as wholly wrong, and their changes between electrodes 0.47 eV (94%), with 71% of signs right. In GaN the Fermi level always came out too near the valence band, by up to 1.2 eV. In our own tests, HSE06 in the whole stack differed from its edges alone by a mean of 0.15 eV, and by up to 0.7 (25%). An electrode twice as thick moved two stacks' barriers by up to 0.07 eV (3%), and Quantum ESPRESSO matched VASP's PBEsol barriers to a mean of 0.01 eV (under 1%). The barriers' changes on switching also miss our mark. Eight are a mean of 0.7 eV (130%) from measured ones, which is worse than guessing no change. SrRuO₃'s screening length on BaTiO₃ is 2.1 and 3.4 times two measured ones. An electrode twice as thick moved two stacks' changes by 0.05 eV (14 and 10%). Faces of nearly the same energy can have very different barriers, and the search can miss a lower one. Between HfO₂, Hf₀.₅Zr₀.₅O₂ and ZrO₂ on one electrode, beyond the usual shift between those films, 30% of the barriers differed by over 0.25 eV (14% of their mean), and the worst by 2.5 eV, which can reverse the change on switching. So such a difference may come from the face that was found, and not from the film or electrode.", "numerical_checks": "The relaxation took 6 DFT points, and left a largest force of 0.029 eV/Å. With the faces' tails fitted, r²SCAN+rVV10's voltage across the film, as the top's barrier less the bottom's, is 0.49 V, where a plain line gives 0.11. A single point with spin ended with no moment over 0.05 µB. A finer k-mesh moves PBEsol's barriers by up to 0.044 eV (1.0% of its gap), and the voltage across the film from 0.502 to 0.475 V (by 5%).", "doubts": ["The electrode is strained by up to 6.7%."], "the_film's_bulk": {"lattice": "stress-free", "atoms_in_its_cell": 12, "that_cell's_r²SCAN+rVV10_edges_A": [5.221, 5.012, 5.035], "angles_deg": [90.0, 90.0, 90.0], "gaps_eV": {"r²SCAN+rVV10": 4.95, "PBEsol": 4.36, "LDA": 4.28, "RPBE": 4.54, "TASK": 5.82, "HSE06": 6.12}, "the_polar_phase's_r²SCAN+rVV10_polarisation_across_the_film_uC_per_cm2": 54.8, "its_PBEsol_optical_permittivity": 5.0}, "the_electrodes": {"crystal": "fluorite-type NiSi₂", "face": "Ni-ended NiSi₂(001)", "r²SCAN+rVV10_bulk_a_b_c_A": [5.373, 5.373, 5.373], "principal_strains_to_fit_the_film_percent": [-2.8, -6.7], "atomic_planes": 7, "atoms_in_its_first_plane": {"Ni": 2}}, "on_switching": {"about": "The downward state is the upward one inverted. Each polarity has its own lowest interfaces, so these include any change in their bonding or registry, which a real electrode may not follow. The effective screening length is ε₀ times the barrier's change over the displacement field's, and is negative where that bonding outweighs the imperfect screening.", "either_electrode": {"electron_barrier_with_the_polarisation_pointing_away_less_towards_it_eV": {"r²SCAN+rVV10": -0.49, "PBEsol": -0.5, "LDA": -0.5, "RPBE": -0.51, "the_methods_agree_in_sign": "yes", "PBEsol_on_a_finer_k-mesh": -0.47}, "r²SCAN+rVV10_effective_screening_length_A": -0.036}}, "polarised_upwards": {"outcome": "It stays polar, with 107% of the bulk's polarisation across its middle.", "between_the_outermost_cation_planes_A": 17.39, "barriers_at_the_bottom_and_top_eV": {"HSE06's edges on r²SCAN+rVV10's line-up": {"for_electrons": [3.16, 3.64], "for_holes": [3.0, 2.51]}, "r²SCAN+rVV10": {"for_electrons": [2.73, 3.22], "for_holes": [2.25, 1.76]}, "PBEsol": {"for_electrons": [2.37, 2.87], "for_holes": [2.03, 1.53]}, "LDA": {"for_electrons": [2.28, 2.78], "for_holes": [2.03, 1.54]}, "RPBE": {"for_electrons": [2.49, 3.01], "for_holes": [2.09, 1.57]}, "PBEsol_on_a_finer_k-mesh": {"for_electrons": [2.35, 2.83], "for_holes": [2.05, 1.57]}}, "upward_field_in_the_film_MV_per_cm": {"r²SCAN+rVV10": 2.8, "PBEsol": 2.9, "LDA": 2.9, "RPBE": 2.9}, "r²SCAN+rVV10_in_the_middle": {"upward_polarisation_of_its_structure_at_no_field_uC_per_cm2": 58.8, "upward_displacement_field_uC_per_cm2": 60.0, "strain_across_the_film_percent": -0.2}, "r²SCAN+rVV10_cation_planes_from_the_bottom": {"height_A": [0.0, 2.49, 5.02, 7.54, 10.05, 12.56, 15.03, 17.39], "cations'_offset_above_their_layer's_anions_A": [null, 0.3, 0.31, 0.31, 0.31, 0.32, 0.35, null], "that_offset_in_the_bulk_A": [0.29, 0.29, 0.29, 0.29, 0.29, 0.29, 0.29, 0.29], "states_at_the_Fermi_level_per_eV_and_cation": [0.044, 0.0027, 0.00014, 1.3e-05, 2.6e-05, 0.00036, 0.0057, 0.067], "nearest_phase_of_each_pair_of_neighbouring_layers": ["polar upwards", "polar upwards", "polar upwards", "polar upwards", "polar upwards", "polar upwards", "polar upwards, but distorted"], "cations'_mean_Bader_charge_e": [2.6, 2.66, 2.65, 2.66, 2.66, 2.66, 2.66, 2.45]}, "r²SCAN+rVV10_interfaces": {"bottom": {"outermost_cations_to_the_electrode's_first_plane_A": 2.84, "that_plane's_buckling_A": 0.0, "outermost_non-metals'_heights_beyond_those_cations_A": {"O": [1.2, 1.2]}, "contacts_from_the_film_to_the_electrode": [{"pair": "O–Ni", "per_nm2": 7.6, "shortest_and_mean_A": [1.85, 1.86]}, {"pair": "Hf–Ni", "per_nm2": 7.6, "shortest_and_mean_A": [3.24, 3.24]}], "Bader_charge_of_the_electrode's_nearer_half_e_per_nm2": 1.97, "outermost_non-metals'_mean_Bader_charges_e": {"O": -1.23}, "search": "PET-MAD relaxed 192 structures, and DFT tried 2. In J/m² over the chosen one they had 0.00, 0.40 in r²SCAN+rVV10, roughly, and 0.00, 0.23 on PET-MAD."}, "top": {"outermost_cations_to_the_electrode's_first_plane_A": 1.83, "that_plane's_buckling_A": 0.0, "outermost_non-metals'_heights_beyond_those_cations_A": {"O": [0.05, 0.05]}, "contacts_from_the_film_to_the_electrode": [{"pair": "O–Ni", "per_nm2": 7.6, "shortest_and_mean_A": [1.93, 1.93]}, {"pair": "Hf–Ni", "per_nm2": 30.6, "shortest_and_mean_A": [2.94, 3.15]}], "Bader_charge_of_the_electrode's_nearer_half_e_per_nm2": -1.74, "outermost_non-metals'_mean_Bader_charges_e": {"O": -1.27}, "search": "PET-MAD relaxed 192 structures, and DFT tried 2. In J/m² over the chosen one they had 0.00, 0.00 in r²SCAN+rVV10, roughly, and 0.00, 0.09 on PET-MAD."}}, "r²SCAN+rVV10_structure": {"formula": "O32Hf16Ni8Si12", "cell_A": [[0.0, 5.012, 0.0], [-5.221, 0.0, 0.0], [-1.569, -2.509, 30.425]], "atoms_x_y_z_A": "Ni -3.78 2.52 -5.63; Ni -1.17 0.02 -5.63; Si -2.47 3.78 -4.23; Si -5.09 3.78 -4.22; Si -5.09 1.27 -4.11; Si -2.48 1.26 -4.10; Ni -3.79 4.96 -2.84; Ni -1.18 2.58 -2.84; O -3.88 4.09 -1.20; O -1.27 3.45 -1.20; Hf -2.74 2.72 0.00; Hf -0.13 4.80 0.00; O -4.50 1.60 0.57; O -1.89 0.91 0.57; O -3.86 3.96 1.28; O -1.25 3.56 1.28; Hf -2.42 4.95 2.49; Hf -5.03 2.56 2.49; O -3.28 1.64 3.16; O -0.66 0.86 3.16; O -3.98 3.96 3.76; O -1.36 3.54 3.76; Hf -2.77 2.60 5.02; Hf -0.16 4.90 5.02; O -4.54 1.62 5.67; O -1.93 0.87 5.67; O -3.84 3.97 6.28; O -1.23 3.54 6.28; Hf -2.43 4.92 7.54; Hf -5.04 2.59 7.54; O -3.28 1.63 8.18; O -0.67 0.86 8.18; O -3.98 3.97 8.79; O -1.37 3.54 8.79; Hf -2.78 2.59 10.05; Hf -0.17 4.91 10.05; O -4.56 1.64 10.67; O -1.95 0.85 10.67; O -3.86 3.97 11.31; O -1.24 3.53 11.31; Hf -2.42 4.92 12.56; Hf -5.03 2.59 12.56; O -3.23 1.69 13.12; O -0.62 0.81 13.12; O -3.95 3.99 13.84; O -1.34 3.51 13.84; Hf -2.80 2.58 15.03; Hf -0.19 4.93 15.03; O -4.70 1.80 15.40; O -2.09 0.70 15.40; O -3.92 4.03 16.38; O -1.31 3.48 16.38; Hf -2.42 4.99 17.39; Hf -5.03 2.52 17.39; O -3.10 1.86 17.44; O -0.49 0.64 17.44; Ni -2.73 2.53 19.21; Ni -0.12 5.00 19.22; Si -4.04 3.77 20.52; Si -1.43 3.76 20.54; Si -1.44 1.26 20.57; Si -4.05 1.26 20.58; Ni -0.13 2.53 22.02; Ni -2.74 0.00 22.02; Si -4.04 1.27 23.40; Si -1.43 3.77 23.41; Si -4.04 3.77 23.42; Si -1.43 1.26 23.42"}}, "run_times": ["r²SCAN+rVV10 relaxation of the film's bulk crystal in VASP (12 atoms): 678 s on 32 vCPUs (AMD EPYC).", "r²SCAN+rVV10, PBEsol, LDA, RPBE, TASK band edges of the film's bulk crystal in VASP (12 atoms): 100 s on 32 vCPUs (AMD EPYC).", "HSE06 band edges of the film's bulk crystal in VASP (12 atoms): 1,671 s on 32 vCPUs (AMD EPYC).", "r²SCAN+rVV10 Berry phases and PBEsol optical permittivity of the film's bulk crystal in VASP (12 atoms): 1,045 s on 32 vCPUs (AMD EPYC).", "r²SCAN+rVV10 relaxation of an electrode's bulk crystal in VASP (12 atoms): 1,356 s on 16 vCPUs (AMD EPYC).", "search for an interface's structure with the learned potential PET-MAD, 2 runs (44 atoms): 310 to 373 s each on 32 vCPUs (AMD EPYC).", "first relaxation of a capacitor with the learned potential PET-MAD, 4 runs (56 to 68 atoms): 11 to 174 s each on 8 vCPUs (AMD EPYC, Intel Xeon).", "r²SCAN+rVV10 relaxation of a capacitor in VASP, with steps from PET-MAD, 4 runs (56 to 68 atoms): 590 to 1,990 s each on 32 vCPUs (AMD EPYC).", "r²SCAN+rVV10 single point of a capacitor in VASP, with Bader charges by critic2 (68 atoms): 336 s on 32 vCPUs (AMD EPYC).", "PBEsol, LDA, RPBE single points of a capacitor in VASP (68 atoms): 540 s on 32 vCPUs (AMD EPYC).", "PBEsol single point of a capacitor in VASP (68 atoms): 295 s on 32 vCPUs (AMD EPYC).", "r²SCAN+rVV10 single point of a capacitor with spin in VASP (68 atoms): 1,151 s on 32 vCPUs (AMD EPYC).", "single points of a capacitor in VASP, with no result: 815 s on 32 vCPUs (AMD EPYC).", "r²SCAN+rVV10 band edges and Berry phase of a crystal that repeats the film's middle in VASP (12 atoms): 134 s on 32 vCPUs (AMD EPYC)."]}